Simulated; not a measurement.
{"formula": "AgAu6Ga2", "space_group": "Amm2", "property": "electric field gradients and quadrupole couplings", "method": {"name": "r²SCAN", "program": "dft", "known_error": "These runs use's own PAW data, which differ from the ground state's."}, "notes": ["The gradients are for atoms at rest. Vzz is the tensor's principal value of largest size. A coupling is the size of eQVzz/h, for the isotope's tabulated quadrupole moment Q (Stone, IAEA, INDC(NDS)-0833, 2021). A site's number counts its element's sites in the structure's order.", "Spin–orbit coupling is left out, which can move the gradients at and beside Au. In our tests it moved some heavy elements' by next to nothing, and Bi's in Bi₂Se₃ by over half."], "caution": "Some of these results are doubtful; see the notes after them.", "values": {"sites": {"Ag": {"Vzz_1e21_V_per_m2": -4.35, "asymmetry": 0.28}, "Au1": {"Vzz_1e21_V_per_m2": 14.0, "asymmetry": 0.17, "Vzz_axis": "along b", "isotope": "197Au", "quadrupole_coupling_size_MHz": 186, "highest_NQR_line_MHz": 93.3}, "Au2": {"Vzz_1e21_V_per_m2": 5.8, "asymmetry": 0.22, "Vzz_axis": "along b", "isotope": "197Au", "quadrupole_coupling_size_MHz": 76.7, "highest_NQR_line_MHz": 38.7}, "Au3": {"Vzz_1e21_V_per_m2": 12.4, "asymmetry": 0.61, "Vzz_axis": "along c", "isotope": "197Au", "quadrupole_coupling_size_MHz": 164, "highest_NQR_line_MHz": 87.2}, "Au4": {"Vzz_1e21_V_per_m2": 12.2, "asymmetry": 0.55, "Vzz_axis": "at 44° to its shortest bond (to Ga)", "isotope": "197Au", "quadrupole_coupling_size_MHz": 161, "highest_NQR_line_MHz": 84.5}, "Ga": {"Vzz_1e21_V_per_m2": 2.85, "asymmetry": 0.83, "isotope": "69Ga", "quadrupole_coupling_size_MHz": 11.8, "highest_NQR_line_MHz": 6.54}}}, "structure": {"cell": {"a": 2.978, "b": 11.921, "c": 8.859}, "sites": [["Ag", "2a", 0, 0, 0], ["Au", "2a", 0, 0, 0.4469], ["Au", "2b", 0.5, 0, 0.7217], ["Au", "4d", 0, 0.1956, 0.8339], ["Au", "4e", 0.5, 0.1219, 0.2135], ["Ga", "4e", 0.5, 0.1928, 0.5435]], "relaxed_in": "r²SCAN", "starting_structure": "a calculated one from the Alexandria database"}, "ground_state": {"method": "r²SCAN", "program": "dft", "energy_above_hull_meV_per_atom": 85, "magnetic_order": "none"}, "notes_on_the_results": {"notes": ["At Au2, a coarser mesh of k-points changes the gradient by 11%.", "By Löwdin's projections in the DFT code, Au1's d orbitals hold 9.70 electrons, and dxy + dx²−y² − (dxz + dyz)/2 − dz² is +0.04, with z along the axis of Vzz; Au3's d orbitals hold 9.70 electrons, and dxy + dx²−y² − (dxz + dyz)/2 − dz² is +0.03, with z along the axis of Vzz; Au4's d orbitals hold 9.74 electrons, and dxy + dx²−y² − (dxz + dyz)/2 − dz² is +0.01, with z along the axis of Vzz. These counts move charge from anions to cations, so they compare only between sites with like neighbours, and to about 0.03 electron. A positive imbalance makes Vzz more positive, but uneven p orbitals, which aren't counted, often outweigh it.", "The gradient at Au1, Au2, Au3 and Au4 is less sure than the known error says. Those of linear gold(I) were 11 to 38% too small, and those of square-planar gold(III) up to 1.9 mm/s off, most of all where the measured one is near zero.", "At Ag and Ga, a coarser mesh of k-points may change the gradient by up to a quarter, or by 0.04 × 10²¹ V/m² where it is small.", "Where the asymmetry is near 1, Vzz's sign and axis say little."]}, "run_times": {"this_property": ["r²SCAN single point with electric field gradients (9 atoms, 2,688 k-points): 45 s on 16 vCPUs (Intel Xeon).", "r²SCAN single point with electric field gradients on a coarser k-mesh as a check (9 atoms, 1,176 k-points): 74 s on 4 vCPUs (Intel Xeon).", "r²SCAN single point (9 atoms, 528 k-points): 2.0 min on 4 vCPUs (Intel Xeon).", "Together these used 25 vCPU-minutes."]}}